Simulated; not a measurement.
{"formula": "ZrHTeBr", "space_group": "R3m", "property": "Bader charges", "method": {"name": "r²SCAN+rVV10, with Bader's analysis of the density", "program": "our DFT code", "known_error": "In our tests on over 100 crystals, our DFT code's and VASP's mean charges of an element differed by 0.01 e in the median, and by about 0.3 e at most, in perchlorates, where our DFT code's match a calculation with all the electrons."}, "notes": ["A Bader charge is not an oxidation state: in a salt it's usually smaller, and in an alloy it also counts how the atoms share the space.", "Our own script averages the atoms' charges, and gives any maximum of the density on a bond between two like atoms of a non-metal or metalloid to those atoms.", "The values leave out spin–orbit coupling.", "The remaining notes are on the crystal's structure and ground state.", "The gap in r²SCAN+rVV10 is typically 20 to 30% too narrow, by our tests.", "With spin–orbit coupling a gap in r²SCAN+rVV10 is usually too narrow, so it needn't be nearer the real one than the gap without."], "structure": {"cell": {"a": 3.676, "c": 21.736}, "sites": [["Zr", "3a", 0, 0, 0], ["H", "3a", 0, 0, 0.3329], ["Te", "3a", 0, 0, 0.7572], ["Br", "3a", 0, 0, 0.5802]], "relaxed_in": "r²SCAN+rVV10", "starting_structure": "a calculated one from the Alexandria database"}, "values": {"mean_charges_e": {"Zr": 1.85, "H": -0.57, "Te": -0.67, "Br": -0.62}, "mean_basin_volumes_Å3": {"Zr": 13.1, "H": 6.2, "Te": 35.1, "Br": 30.4}}, "ground_state": {"method": "r²SCAN+rVV10", "program": "our DFT code", "energy_above_hull_meV_per_atom": 0, "magnetic_order": "none"}, "run_times": {"this_property": ["Our DFT code, r²SCAN+rVV10 single point with Bader charges (4 atoms, 500 k-points): 11 s on 4 vCPUs (Intel Xeon)."]}}